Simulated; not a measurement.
{"formula": "CsBr", "space_group": "Pm-3m", "property": "the elastic constants, and the bulk, shear and Young's moduli", "method": {"name": "small strains, starting from the crystal as relaxed in rVV10", "program": "VASP 6.6.1", "run_in": "rVV10", "as_run": ["VASP strained the relaxed crystal, in rVV10."], "in_general": "The cell is strained slightly along each independent direction, its atoms are relaxed, and the elastic constants are read from the stresses, in the ground state's own method and magnetic order. The moduli are Hill's means for a dense polycrystal at 0 K. They say how a perfect crystal gives at first, and nothing of when it yields or breaks. Our DFT code, VASP or ABINIT gives the forces and stresses, and our own scripts fit the constants to them. Outside our DFT code they also relax the atoms, and they correct VASP's stress for its cutoff."}, "notes": ["VASP strained the relaxed crystal, in rVV10."], "values": {"bulk_modulus_in_GPa": 19, "shear_modulus_in_GPa": 11, "Young's_modulus_in_GPa": 27}, "structure": {"cell": {"a": 4.278}, "sites": [["Cs", "1a", 0, 0, 0], ["Br", "1b", 0.5, 0.5, 0.5]], "relaxed_in": "rVV10", "starting_structure": "a measured one from the Crystallography Open Database"}, "notes_on_the_results": {"notes": ["Elastic constants in GPa (atoms relaxed under strains of about 1%): C₁₁ = 33.4, C₁₂ = 11.1, C₄₄ = 10.2.", "A polycrystal, by Hill's mean: bulk modulus 18.6 GPa, shear modulus 10.6 GPa, Young's modulus 26.6 GPa, Poisson's ratio 0.26."]}, "run_times": {"this_calculation": ["The learned potential PET-OMat, finite-difference Hessian to precondition DFT's relaxation, 2 runs (2 atoms): 1 s each on 4 vCPUs (AMD EPYC).", "VASP, rVV10 relaxation in a fixed cell for the elastic constants, 2 runs (2 atoms, 256 k-points, 1 step): 18 to 21 s each on 16 vCPUs (Intel Xeon).", "Together these used 11 vCPU-minutes."]}}